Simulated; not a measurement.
{"formula": "RbCr(SO4)2", "space_group": "P-3", "property": "lattice thermal conductivity", "of": {"temperature_K": 600}, "method": {"name": "the phonons' Boltzmann equation with three-phonon, four-phonon and isotope scattering but none by spins, and wave-like tunnelling between branches, on forces from r²SCAN+U", "program": "The DFT code, and phono3py 4.13, with our own scripts for the force constants, the four-phonon rates and the isotopes' scattering", "known_error": "In our test of r²SCAN near 300 K on 7 crystals with such strongly damped phonons, it was typically a factor of 1.4 from the measured value, and mostly too low. None of those was a metal or a magnet, or held hydrogen. Our first tests had four-phonon rates from the quartic constants alone. With this record's method, on r²SCAN's or r²SCAN+rVV10's forces from the DFT code, 68 crystals' conductivities near 300 K lay a median of 12% above their measured values, and missed them by a factor of 1.3 on average. Most of those have no molecular ion."}, "notes": ["The crystal is taken as perfectly ordered, and any mixing of its elements on one kind of site, as in a solid solution, would usually lower the conductivity, and greatly if their masses differ widely.", "The conductivity is a mean over directions, for the perfect lattice as it is at 0 K, whether or not that survives to this temperature.", "The force constants were fitted to the forces in 118 randomly displaced supercells, with Born charges found by perturbation theory with PBEsol+U, on the crystal as relaxed in that, with a U of 2.8 eV on Cr.", "The forces are those of the ferromagnetic state that was calculated, at 0 K. Heat that the spins carry is left out, and so is their scattering of phonons. That scattering would lower the lattice's part, above all where the spins are disordered. In our test at 300 K, MnF₂, MnO and MnTe, and NiO and Fe₂O₃ with a U, came out at 0.7 to 1.4 times their measured conductivities, but Cr₂O₃ at 3.4 times.", "The strongest bonds set the cubic forces' share, which says little of a loosely held atom.", "The carriers' medians are weighted by the heat that each mode carries, and that of the free path needn't be the product of the other two. These medians follow whichever modes still carry the heat, so more scattering can raise them.", "The carriers' speed along a direction is only its part that way, and the figures that name no direction are of the mean.", "Branches are counted from the lowest at each wavevector.", "The phonons' mesh has 847 wavevectors, and a listed mode's share of the heat is that of all its equivalent wavevectors together. The modes nearest Γ also stand for the longer waves that the mesh misses, so their shares, and those of the lowest frequencies, depend on the mesh. The four-phonon rates are sampled at random, so the lifetime and share of a mode that is scattered mostly that way can be far off.", "Tunnelling between branches is in the conductivity, and is left out of the shares of the heat and of the medians.", "An element's sites are numbered in the order in which the structure lists them.", "The heat capacity and the diffusivity too are the vibrations' alone.", "Wavevectors q are in the reciprocal axes of the conventional cell.", "The remaining notes are on the crystal's structure and ground state.", "In our tests on oxides, the gap in r²SCAN with a U missed measured ones by 0.5 eV on average, and was about as often too wide as too narrow.", "r²SCAN+U can choose the wrong magnetic order, or give one to a crystal that really has none."], "caution": "Some of these results are doubtful; see the notes after them.", "values": {"conductivity_W_per_m_K": 1.5, "conductivity_by_axis_W_per_m_K": {"a": 1.9, "b": 1.9, "c": 0.69}, "isotopically_pure_conductivity_W_per_m_K": 1.5, "conductivity_in_100_nm_grains_W_per_m_K": 1.4, "conductivity_by_axis_within_one_100_nm_grain_W_per_m_K": {"a": 1.7, "b": 1.7, "c": 0.65}, "frequency_below_which_heat_is_carried_in_100_nm_grains_cm-1": {"50%": 110, "90%": 1131}, "percent_of_heat_by_the_lowest_three_branches_in_100_nm_grains": 40, "lattice_thermal_diffusivity_mm2_per_s": 0.58, "isochoric_heat_capacity_MJ_per_m3_K": 2.55, "heat_carriers": {"median_free_path_nm": 2.2, "median_speed_km_per_s": 2.7, "median_lifetime_ps": 0.8, "percent_of_heat_capacity_that_carries_half_the_heat": 2.9}, "heat_carriers_along_the_best_direction": {"median_speed_km_per_s": 2.2, "median_lifetime_ps": 0.78, "percent_of_heat_capacity_that_carries_half_the_heat": 2.0}, "heat_carriers_along_the_worst_direction": {"median_speed_km_per_s": 1.9, "median_lifetime_ps": 1.0, "percent_of_heat_capacity_that_carries_half_the_heat": 0.39}, "frequency_below_which_heat_is_carried_cm-1": {"50%": 93, "90%": 1108}, "percent_of_heat_by_frequency_cm-1": {"0 to 200": 69, "200 to 400": 16, "400 to 600": 3, "600 to 800": 1, "800 to 1000": 0, "1000 to 1200": 6, "1200 to 1400": 6}, "percent_of_heat_by_branch": {"1": 11, "2": 17, "3": 18, "4": 3, "5": 6, "6": 5, "7 to 36": 40}, "modes_that_carry_the_most_heat": [{"branch": 3, "at": "q = (1/11, 0, 0)", "equivalent_wavevectors": 6, "frequency_cm-1": 38, "speed_km_per_s": 4.8, "lifetime_ps": 9.9, "percent_of_heat": 7.0}, {"branch": 2, "at": "q = (1/11, 0, 0)", "equivalent_wavevectors": 6, "frequency_cm-1": 25, "speed_km_per_s": 3.2, "lifetime_ps": 21, "percent_of_heat": 6.6}, {"branch": 3, "at": "q = (1/11, 0, 1/7)", "equivalent_wavevectors": 6, "frequency_cm-1": 44, "speed_km_per_s": 4.5, "lifetime_ps": 3.3, "percent_of_heat": 1.7}, {"branch": 3, "at": "q = (0, 1/11, 1/7)", "equivalent_wavevectors": 6, "frequency_cm-1": 44, "speed_km_per_s": 4.7, "lifetime_ps": 3.0, "percent_of_heat": 1.6}, {"branch": 2, "at": "q = (0, 1/11, 1/7)", "equivalent_wavevectors": 6, "frequency_cm-1": 30, "speed_km_per_s": 3.1, "lifetime_ps": 5.9, "percent_of_heat": 1.4}, {"branch": 3, "at": "q = (0, 0, 1/7)", "equivalent_wavevectors": 2, "frequency_cm-1": 19, "speed_km_per_s": 3.2, "lifetime_ps": 17, "percent_of_heat": 1.4}, {"branch": 1, "at": "q = (1/11, 0, 0)", "equivalent_wavevectors": 6, "frequency_cm-1": 21, "speed_km_per_s": 2.9, "lifetime_ps": 5.2, "percent_of_heat": 1.4}, {"branch": 2, "at": "q = (1/11, 0, 1/7)", "equivalent_wavevectors": 6, "frequency_cm-1": 30, "speed_km_per_s": 3.2, "lifetime_ps": 5.4, "percent_of_heat": 1.3}], "heat_capacity_weighted_anharmonic_linewidth_percent_of_frequency": 5.4, "cubic_forces_at_classical_thermal_displacements_percent_of_harmonic": 19, "four_phonon_percent_of_heat_carrying_phonons_scattering": 25, "tunnelling_percent_of_conductivity": 26}, "structure": {"cell": {"a": 4.8, "c": 8.377}, "sites": [["Rb", "1a", 0, 0, 0], ["Cr", "1b", 0, 0, 0.5], ["S", "2d", "1/3", "2/3", 0.3], ["O", "2d", "1/3", "2/3", 0.1268], ["O", "6g", 0.0626, 0.3569, 0.3592]], "relaxed_in": "r²SCAN+U (U = 1 eV on Cr)", "starting_structure": "a calculated one from the Open Quantum Materials Database"}, "ground_state": {"method": "r²SCAN+U", "program": "dft", "energy_above_hull_meV_per_atom": 0, "magnetic_order": "ferromagnetic", "kind_of_order_is_decided_in_this_method": false}, "notes_on_the_results": {"notes": ["The isotopes' scattering is by Tamura's formula, with each atom's density of modes from our own sum over 27,777 wavevectors, in place of phono3py's widths.", "The four-phonon rates are our own sum of the golden rule. Beside the quartic constants, their amplitude has the cubic ones in second order, which cancel much of the quartic term where stiff bonds swing.", "Resonances, which the three-phonon rates already count, are subtracted from the four-phonon ones, and a rate that then falls below zero is set to zero.", "The conductivity would be 29% higher without four-phonon scattering, and unchanged in the relaxation-time approximation.", "Our own correction for the longest sound waves, which phono3py's mesh samples poorly, gives 8% of the conductivity.", "The grains' walls are taken to scatter every phonon. The conductivity in grains includes 0.38 W/(m K) of tunnelling, which was calculated again with the walls' scattering added to the modes' widths. The values by axis within one grain include tunnelling.", "Tunnelling isn't calculated again for the mean values without four-phonon scattering and with one isotope of each element, but is held at 0.38 W/(m K).", "By the fitted force constants, the lowest optical mode at Γ is 76 cm⁻¹, moving the atoms mostly perpendicular to c, with 66% of its kinetic energy on Rb and 21% on O (21% on O2); and the lowest mode of the waves that double the cell, at M, is 46 cm⁻¹, moving the atoms mostly along c, with 81% of its kinetic energy on Rb and 15% on O. A mode can be low because its atoms are heavy, so these shares needn't show which atom is held most loosely.", "At 600 K its phonons are strongly damped. Heat then also shifts their frequencies, which is left out, and can change the value by a third or more.", "A separate calculation of its harmonic spectrum, by frozen waves, found no imaginary mode at its own wavevectors.", "The remaining notes are on the crystal's structure and ground state.", "The magnetic order is undecided, since the lowest states are too close to rank with confidence."]}, "run_times": {"this_property": ["Drawing of randomly displaced supercells: 2 s on 4 vCPUs (AMD EPYC).", "r²SCAN+U single point, 96 runs (spin-polarised): from 9 s (36 atoms, 2×2×2 k-mesh) to 21 s (60 atoms, 8 k-points) on 16 vCPUs (AMD EPYC), summing to 22 min.", "r²SCAN+U single point, 26 runs (36 atoms, 6 k-points, spin-polarised): 18 to 22 s each on 4 vCPUs (AMD EPYC), summing to 8.8 min.", "PBEsol+U single point, 2 runs (12 atoms, spin-polarised): 8 s (75 k-points) and 15 s (288 k-points) on 4 vCPUs (AMD EPYC).", "PBEsol+U relaxation (12 atoms, 75 k-points, spin-polarised, 6 steps): 15 s on 4 vCPUs (AMD EPYC).", "PBEsol+U single point with band energies, 2 runs (12 atoms, 288 k-points, spin-polarised): 10 s (bands at 62 k-points) and 13 s (bands at 97 k-points) on 16 vCPUs (AMD EPYC).", "PBEsol+U DFPT permittivity and Born charges with their ground state (12 atoms, 150 k-points, further k-points of its own for the field's response, spin-polarised): 24 s on 16 vCPUs (AMD EPYC).", "phono3py and our own script, phonon Boltzmann transport with three-phonon scattering and randomly sampled four-phonon processes, after a fit of force constants to given forces (12 atoms, 847 three-phonon q-points): 15 min on 16 vCPUs (AMD EPYC).", "Together these used 11 vCPU-hours."]}}